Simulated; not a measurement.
{"formula": "La6P5Se", "space_group": "C2/m", "property": "optical response and colour of a metal", "method": {"name": "r²SCAN+rVV10", "program": "dft", "known_error": "In our tests on 21 metals, its reflectance near 633 nm missed the measured one by 4 percentage points in the median, but by 19 to 28 in copper, TiN and AuAl₂, and in an earlier test by 38 in VN."}, "notes": ["The spectrum is that of independent particles, without local fields or spin–orbit coupling. The free electrons' damping isn't calculated, but taken as 0.1 eV. The transitions between bands are smeared by 0.1 eV, and their lifetimes, which would smooth peaks and dips, are left out.", "A reflectance is a flat surface's at normal incidence, and the colour is that of its mirror reflection in daylight. They and ε are means over polarisations. The film is free-standing and has that mean ε, and the sunlight is AM1.5G. The sphere is far smaller than the wavelength, and a value for a range is a mean over photon energy.", "r²SCAN+rVV10 misplaces the f levels of La, so the transitions from or to them are unreliable.", "The lowest plasmon is taken as the first energy at which ε₁ rises through zero with an ε₂ under 2, or under 5 if that zero is sharp. The strongest peak of energy loss can lie far higher."], "values": {"unscreened_plasma_energy_of_free_electrons_eV": 2.92, "polarisation_of_plasmon_and_onset": "none, as they are those of the mean ε", "lowest_plasmon_eV": 0.91, "interband_onset_eV": null, "width_of_clear_window_above_plasmon_eV": 0.46, "reflectance_percent": {"450 nm": 29, "550 nm": 30, "633 nm": 32, "650 nm": 32}, "permittivity_at_633_nm": {"ε1": 9.0, "ε2": 6.8}, "interband_ε2": {"0.5 eV": 0.2, "0.75 eV": 0.07, "1 eV": 0.03, "1.25 eV": 0.21, "1.5 eV": 2.8, "2 eV": 6.8, "3 eV": 6.4, "5 eV": 7.3}, "colour_CIELAB": {"L*": 62, "a*": 1, "b*": 3, "C*": 3}, "sunlight_absorbed_by_an_opaque_piece_percent": 68, "daylight_through_a_10_nm_film_percent": 49, "width_of_hyperbolic_range_eV": 0.0, "absorption_of_a_small_sphere_in_water_um2_per_um3": {"400 to 700 nm": 9.8, "700 to 1350 nm": 2.5}, "mean_interband_ε2_from_800_to_2500_nm": 0.5}, "structure": {"cell": {"a": 7.412, "b": 12.841, "c": 7.409, "beta": 109.48}, "sites": [["La", "4i", 0.2442, 0, 0.7547], ["La", "8j", 0.2448, 0.1704, 0.246], ["P", "2a", 0, 0, 0], ["P", "4g", 0, 0.335, 0], ["P", "4h", 0, 0.167, 0.5], ["Se", "2d", 0, 0.5, 0.5]], "relaxed_in": "r²SCAN+rVV10", "starting_structure": "a calculated one from the Alexandria database"}, "ground_state": {"method": "r²SCAN+rVV10", "program": "dft", "energy_above_hull_meV_per_atom": 0, "magnetic_order": "none"}, "notes_on_the_results": {"notes": ["With the transitions between bands, the lowest plasmon lies at 0.91 eV, where the mean ε₁ rises through zero and ε₂, with the free electrons' part, is 1.2.", "Up to 8 eV, the mean ε₂ of the transitions between bands has local peaks of 7.1 at 2.1 eV, 10 at 4.4 eV and 9.5 at 6.4 eV. It is already over 1 at 0.3 eV, the lowest energy that is looked at, so no onset is given. But it falls under 1 higher up. Counting only energies below 5 eV, it stays there longest from 0.32 eV, and that stretch ends at 1.36 eV. It stays under 1 from the plasmon up to 1.36 eV, which is a clear window of 0.46 eV.", "Between 0.5 and 5 eV, a small sphere of it in water absorbs with its most prominent peak at 0.80 eV, where its cross-section for each volume is 49 μm² per μm³ and ε is −3.3 + 1.7i. The sphere's plasmon needs ε₁ near −3.5 and a small ε₂.", "From 6.52 eV to 6.59 eV, ε₁ is negative for one polarisation and positive for another. But to count as hyperbolic it has to be larger in size than ε₂ in both, and no such range is 0.05 eV wide. Within that stretch it comes nearest at 6.54 eV, where ε is −0.15 + 9.3i at 6° from c and 0.13 + 9.0i nearly perpendicular to the bc plane."]}, "run_times": {"this_property": ["r²SCAN+rVV10 single point with independent-particle optics (12 atoms, 192 k-points, 163 empty bands, k·p interpolation between the k-points): 86 min on 16 vCPUs (AMD EPYC)."]}}